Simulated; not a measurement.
{"formula": "CsRb3Na2I6", "space_group": "C2/m", "property": "Bader charges", "method": {"name": "r²SCAN+rVV10, with Bader's analysis of the density", "program": "our DFT code", "known_error": "In our tests on over 100 crystals, our DFT code's and VASP's mean charges of an element differed by 0.01 e in the median, and by about 0.3 e at most, in perchlorates, where our DFT code's match a calculation with all the electrons."}, "notes": ["A Bader charge is not an oxidation state: in a salt it's usually smaller, and in an alloy it also counts how the atoms share the space.", "Our own script averages the atoms' charges, and gives any maximum of the density on a bond between two like atoms of a non-metal or metalloid to those atoms.", "The values leave out spin–orbit coupling.", "The remaining notes are on the crystal's structure and ground state.", "The gap of a halide in r²SCAN+rVV10 is typically 25 to 35% too narrow, by our tests.", "With spin–orbit coupling a gap in r²SCAN+rVV10 is usually too narrow, so it needn't be nearer the real one than the gap without."], "structure": {"cell": {"a": 21.741, "b": 5, "c": 10.114, "beta": 103.21}, "sites": [["Cs", "2a", 0, 0, 0], ["Rb", "2c", 0, 0, 0.5], ["Rb", "4i", 0.3396, 0, 0.1682], ["Na", "4i", 0.3263, 0, 0.6555], ["I", "4i", 0.1734, 0, 0.1133], ["I", "4i", 0.1736, 0, 0.5684], ["I", "4i", 0.4834, 0, 0.7302]], "relaxed_in": "r²SCAN+rVV10", "starting_structure": "a calculated one from the Alexandria database"}, "values": {"mean_charges_e": {"Cs": 0.78, "Rb": 0.82, "Na": 0.88, "I": -0.84}, "mean_basin_volumes_Å3": {"Cs": 38.9, "Rb": 30.7, "Na": 11.5, "I": 62.4}}, "ground_state": {"method": "r²SCAN+rVV10", "program": "our DFT code", "energy_above_hull_meV_per_atom": 46, "magnetic_order": "none"}, "run_times": {"this_property": ["Our DFT code, r²SCAN+rVV10 single point with Bader charges (12 atoms, 80 k-points): 22 s on 16 vCPUs (Intel Xeon)."]}}